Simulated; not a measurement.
{"formula": "TlPt(SO4)2", "space_group": "C2/m", "property": "magnetic ordering temperature, exchange couplings and magnons", "method": {"name": "r²SCAN fit to collinear orders' energies, with a classical Monte Carlo", "program": "The DFT code and UppASD 6.0.2", "known_error": "On insulators in our tests, it came within a quarter of the measured ordering temperature for 8 of 17, and was mostly too high."}, "notes": ["The couplings are from the energies of collinear orders, with the relaxed crystal held. 10 runs were made, in cells of up to 24 atoms. The k-meshes have 24 to 36 points.", "The Curie–Weiss temperature is much rougher than an ordering temperature, and can have the wrong sign where couplings compete.", "A coupling's neighbours are the number of such pairs that an atom of its first site has, on average.", "With the same couplings, quantum spins S would have mean-field and Curie–Weiss temperatures (S + 1)/S times as large as these classical ones.", "The values leave out spin–orbit coupling.", "The remaining notes are on the crystal's structure and ground state.", "The magnetic orders were compared without spin–orbit coupling, which is strong on Pt, and can change which is lowest.", "r²SCAN can choose the wrong magnetic order, or give one to a crystal that really has none."], "caution": "Some of these results are doubtful; see the notes after them.", "structure": {"cell": {"a": 8.505, "b": 5.124, "c": 8.303, "beta": 92.19}, "sites": [["Tl", "2a", 0, 0, 0], ["Pt", "2c", 0, 0, 0.5], ["S", "4i", 0.3816, 0, 0.6908], ["O", "4i", 0.2709, 0, 0.5536], ["O", "4i", 0.3189, 0, 0.8506], ["O", "8j", 0.0105, 0.2627, 0.3181]], "relaxed_in": "r²SCAN", "starting_structure": "a calculated one from the Alexandria database"}, "values": {"neel_temperature_K": 9.2, "mean_field_temperature_K": 27, "curie_weiss_temperature_K": -37, "model_keeps_the_order": true, "magnon_bandwidth_meV": 16, "fastest_magnon_speed_km_per_s": 11, "mean_spins_with_what_they_induce_μB": {"Pt": 1.0}, "chief_couplings": [{"pair": "Pt–Pt", "distance_Å": 4.96, "neighbours": 4, "spins": "opposed", "J_meV": -2.04}, {"pair": "Pt–Pt", "distance_Å": 5.12, "neighbours": 2, "spins": "parallel", "J_meV": -0.64}]}, "ground_state": {"method": "r²SCAN", "program": "dft", "energy_above_hull_meV_per_atom": 15, "magnetic_order": "antiferromagnetic"}, "notes_on_the_results": {"notes": ["They are fitted to E = −Σ J e·e over pairs of unit vectors, so a positive J favours parallel spins. There are 3 couplings, out to 8.3 Å, which take in those of longer bonds. Of the couplings, 1 is too small to tell from none, and taken as none. The fit misses the energies by 0.04 meV per spin, where those energies span 8.2 meV per spin.", "All of one atom's couplings add up to: Pt +6.88 meV. In such a sum each counts as positive where it favours this order. In the model, parallel spins lie 8.2 meV per spin above this order, with the structure held.", "In the model this order is stable against every small turn, so no spiral, canting or other order lies lower.", "In one direction its order has next to no stiffness, since its layers or chains are hardly coupled or since couplings cancel, and a lone layer or chain of such spins never quite orders. So the Monte Carlo's figure is only an estimate: the temperature at which the order spreads across the finite sample that was simulated, or across one of its layers. Whether and where the real crystal orders would depend on its anisotropy and on quantum fluctuations, which are left out.", "The magnons are from linear spin-wave theory without anisotropy. The long waves' speed in the slowest direction couldn't be settled.", "The remaining notes are on the crystal's structure and ground state.", "Without a U, the gap in r²SCAN of a compound with moments on an open d shell can be several times too narrow."]}, "run_times": {"this_property": ["r²SCAN single point, 6 runs (24 atoms, 24 k-points, spin-polarised): 26 to 33 s each on 4 vCPUs (Intel Xeon), summing to 2.8 min.", "r²SCAN single point, 4 runs (24 atoms, 36 k-points, spin-polarised): 5 to 15 s each on 16 vCPUs, summing to 36 s.", "UppASD, classical Heisenberg Monte Carlo temperature scan with the model's ground state and spin waves (2 spins and 6 couplings per cell, supercells of some thousands of spins): 28 s on 16 vCPUs (AMD EPYC).", "Together these used 28 vCPU-minutes."]}}